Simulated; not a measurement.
{"formula": "Sc2Ir4GaAl", "space_group": "P4/mmm", "property": "optical response and colour of a metal", "method": {"name": "r²SCAN", "program": "dft", "known_error": "In our tests on 21 metals, its reflectance near 633 nm missed the measured one by 4 percentage points in the median, but by 19 to 28 in copper, TiN and AuAl₂, and in an earlier test by 38 in VN."}, "notes": ["The spectrum is that of independent particles, without local fields or spin–orbit coupling. The free electrons' damping isn't calculated, but taken as 0.1 eV. The transitions between bands are smeared by 0.1 eV, and their lifetimes, which would smooth peaks and dips, are left out.", "A reflectance is a flat surface's at normal incidence, and the colour is that of its mirror reflection in daylight. They and ε are means over polarisations. The film is free-standing and has that mean ε, and the sunlight is AM1.5G. The sphere is far smaller than the wavelength, and a value for a range is a mean over photon energy. The dip is the lowest clear local minimum from 390 to 750 nm, and its place is only rough.", "The lowest plasmon is taken as the first energy at which ε₁ rises through zero with an ε₂ under 2, or under 5 if that zero is sharp. The strongest peak of energy loss can lie far higher. Over 8 eV ε₁ often grazes zero, so the plasmon can be many eV wide, and another zero could have counted. Its energy hasn't been tested against measurement."], "values": {"unscreened_plasma_energy_of_free_electrons_eV": 1.98, "polarisation_of_plasmon_and_onset": "none, as they are those of the mean ε", "lowest_plasmon_eV": 16.51, "interband_onset_eV": null, "reflectance_percent": {"450 nm": 34, "550 nm": 60, "633 nm": 58, "650 nm": 58}, "permittivity_at_633_nm": {"ε1": 3.2, "ε2": 29}, "dip_in_reflectance": {"wavelength_nm": 440, "reflectance_percent": 32}, "interband_ε2": {"0.5 eV": 38, "0.75 eV": 31, "1 eV": 36, "1.25 eV": 36, "1.5 eV": 34, "2 eV": 29, "3 eV": 9.4, "5 eV": 17}, "colour_CIELAB": {"L*": 81, "a*": -7, "b*": 22, "C*": 23}, "sunlight_absorbed_by_an_opaque_piece_percent": 45, "daylight_through_a_10_nm_film_percent": 21, "width_of_hyperbolic_range_eV": 0.0, "absorption_of_a_small_sphere_in_water_um2_per_um3": {"400 to 700 nm": 15, "700 to 1350 nm": 3.3}, "mean_interband_ε2_from_800_to_2500_nm": 34}, "structure": {"cell": {"a": 4.389, "c": 6.208}, "sites": [["Sc", "1a", 0, 0, 0], ["Sc", "1d", 0.5, 0.5, 0.5], ["Ir", "4i", 0, 0.5, 0.2478], ["Ga", "1b", 0, 0, 0.5], ["Al", "1c", 0.5, 0.5, 0]], "relaxed_in": "r²SCAN", "starting_structure": "a calculated one from the Open Quantum Materials Database"}, "ground_state": {"method": "r²SCAN", "program": "dft", "energy_above_hull_meV_per_atom": 0, "magnetic_order": "none"}, "notes_on_the_results": {"notes": ["The DFT code found the electrons' ground state again for the spectrum, with its own PAW datasets, at the structure that an earlier build had relaxed. The spectrum's ε₁ includes, at each photon energy, the part from the empty bands above those that are summed, and from the atoms' cores where their datasets allow that.", "The mean ε₁ first rises through zero at 0.21 eV, but with an ε₂ of 63 that is too damped to count as a plasmon. The lowest zero that is sharp, or has little loss, is the plasmon at 16.51 eV.", "Up to 8 eV, the mean ε₂ of the transitions between bands has local peaks of 37 at 1.1 eV and 18 at 4.7 eV. It is already over 1 at 0.3 eV, the lowest energy that is looked at, so no onset is given. A clear window, in which it stays under 1 just above the plasmon, is looked for only where the plasmon lies under 5 eV.", "Between 0.5 and 5 eV, a small sphere of it in water absorbs with its most prominent peak at 2.64 eV, where its cross-section for each volume is 27 μm² per μm³ and ε is −0.33 + 9.1i. The sphere's plasmon needs ε₁ near −3.5 and a small ε₂.", "From 7.68 eV to 7.76 eV, ε₁ is negative for one polarisation and positive for another. But to count as hyperbolic it has to be larger in size than ε₂ in both, and no such range is 0.05 eV wide. Within that stretch it comes nearest at 7.72 eV, where ε is 0.10 + 6.6i across c and −0.13 + 6.7i along c.", "ε₁ only grazes zero at the plasmon of 16.51 eV, so a small change in ε₁ would remove that crossing. At energies just above the plasmon it stays under 0.01, and it turns negative again at 16.58 eV. Its widest positive stretch after that is from 19.33 eV to the spectrum's end, at 24.00 eV."]}, "run_times": {"this_property": ["r²SCAN single point with independent-particle optics (8 atoms, 490 k-points, 69 empty bands, k·p interpolation between 245 of the k-points): 16 s on 16 vCPUs (Intel Xeon)."]}}